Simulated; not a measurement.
{"formula": "Ni2(O3)(SO4)", "space_group": "Pmn2_1", "property": "refractive index and optical absorption", "method": {"name": "r²SCAN+U by independent particles, moved to HSE06's gap, without excitons, local fields, phonons or spin–orbit coupling", "program": "dft", "known_error": "We have no test on magnets, and in our tests on 54 other crystals with direct gaps over 1.2 eV, it missed the refractive index measured below the gap by 3% on average."}, "notes": ["In a magnet one shift for all transitions is crude, and those within an ion's own shell, which colour many such crystals, are missing.", "Local fields, which are strong in an O–O pair, would lower the index most along its bond, and can halve the birefringence.", "The onsets share the error of HSE06's gap. In our tests on 44 magnetic insulators of 3d metals, HSE06 missed the measured gap, mostly an edge of absorption, by 0.7 eV on average, and was usually too wide.", "The remaining notes are on the crystal's structure and ground state.", "In our tests on oxides of divalent Mn or Ni, the gap in r²SCAN with a U was mostly too narrow, by up to 1.8 eV.", "r²SCAN+U can choose the wrong magnetic order, or give one to a crystal that really has none."], "caution": "Some of these results are doubtful; see the notes after them.", "structure": {"cell": {"a": 8.008, "b": 6.266, "c": 4.122}, "sites": [["Ni", "4b", 0.1944, 0.1721, 0], ["S", "2a", 0, 0.5928, 0.1722], ["O", "2a", 0, 0.0022, 0.4001], ["O", "2a", 0, 0.3707, 1.0143], ["O", "2a", 0, 0.7576, 0.9254], ["O", "4b", 0.1526, 0.596, 0.3716], ["O", "4b", 0.1546, 0.1009, 0.5102]], "relaxed_in": "r²SCAN+U (U = 2.4 eV on Ni)", "starting_structure": "a calculated one from the Open Quantum Materials Database"}, "values": {"refractive_index_at_long_wavelengths": 1.86, "electronic_permittivity": 3.45, "refractive_index_at_589_nm": 1.89, "refractive_index_at_589_nm_by_polarisation": {"along a": 1.99, "along b": 1.83, "along c": 1.86}, "birefringence_at_long_wavelengths": 0.146, "birefringence_at_589_nm": 0.156, "abbe_number": 30, "onset_of_direct_absorption_at_1_per_μm_eV": 4.22, "onset_above_band_gap_eV": 0.17, "onset_of_direct_absorption_at_10_per_μm_eV": 4.23, "direct_absorption_at_589_nm_per_μm": 0, "efficiency_of_an_ideal_solar_cell_0.5_μm_thick_by_direct_absorption_percent": 0.0}, "ground_state": {"method": "r²SCAN+U", "program": "dft", "energy_above_hull_meV_per_atom": 243, "magnetic_order": "antiferromagnetic"}, "notes_on_the_results": {"notes": ["Every transition is moved up by 1.38 eV, which makes the least direct gap 4.22 eV, as in HSE06. The band gap in HSE06 is 4.05 eV, and without phonons nothing is absorbed between the two.", "The transition across r²SCAN+U's least direct gap is weak: its Kane energy 2|p|²/m is 0.08 eV, as a mean over polarisations (0.24 along a, 0.00 along b and 0.00 along c). No transition at that point up to 3.0 eV higher has a mean Kane energy of 1 eV. But absorption is strong just above that gap, so the transition across the least direct gap doesn't describe the edge.", "The polarisations' onsets lie close together: their spread, from where one reaches 1 per μm to where all do, is 0.02 eV.", "Up to 11 eV, the mean ε₂, smoothed, has peaks of 1.6 at 4.4 eV, 1.8 at 5.0 eV, 1.9 at 7.3 eV and 2.3 at 9.2 eV.", "The order of its spins splits polarisations that the given structure makes alike, so the spread of the onsets is unsure, and the birefringence may owe something to that order."]}, "run_times": {"this_property": ["HSE06 single point with band energies (40 atoms, 3×3×3 k-mesh, bands at 9 k-points, spin-polarised): 2.4 min on 32 vCPUs (AMD EPYC).", "r²SCAN+U single point with independent-particle optics, 2 runs (40 atoms, 90 k-points, spin-polarised): 2.3 min (1 k-point for the optics, 97 empty bands) and 40 min (139 empty bands) on 16 vCPUs (AMD EPYC).", "Together these used 13 vCPU-hours."]}}